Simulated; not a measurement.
{"formula": "CeTh2O6", "space_group": "P-3m1", "property": "effective masses", "method": {"name": "r²SCAN without spin–orbit coupling or phonons, as the bare bands' conductivity masses, averaged over each edge's carriers at 300 K", "program": "The DFT code and BoltzTraP2 26.3.1"}, "notes": ["A carrier's mass is the harmonic mean over directions.", "The distance to the next band is the least at one k-point, among the states within 0.1 eV of the edge.", "Values are capped at 50 mₑ. A heavier mass is only rough, and the interpolation's noise can make it far too light.", "In reality an actinide's 5f bands are much changed by spin–orbit coupling and by correlation, which are left out, so the figures for any edge that is made of them are only a rough guide.", "Coordinates of k are in the reciprocal axes of the conventional cell.", "The remaining notes are on the crystal's structure and ground state.", "The gap in r²SCAN is typically 20 to 30% too narrow, by our tests.", "With spin–orbit coupling a gap in r²SCAN is usually too narrow, so it needn't be nearer the real one than the gap without."], "caution": "Some of these results are doubtful; see the notes after them.", "structure": {"cell": {"a": 3.928, "c": 9.596}, "sites": [["Ce", "1a", 0, 0, 0], ["Th", "2d", "1/3", "2/3", 0.3297], ["O", "2c", 0, 0, 0.2446], ["O", "2d", "1/3", "2/3", 0.0793], ["O", "2d", "1/3", "2/3", 0.585]], "relaxed_in": "r²SCAN", "starting_structure": "a calculated one from the Alexandria database"}, "values": {"electron_mass_mₑ": 11, "electron_masses_by_direction_mₑ": {"in the ab plane": 7.1, "along c": "over 50"}, "electron_density_of_states_mass_mₑ": 22, "effective_density_of_conduction_states_at_300_K_per_cm3": 2.6e+21, "conduction_bottom_at": "M", "distance_to_the_next_conduction_band_eV": 0.0, "hole_mass_mₑ": 1.5, "hole_masses_by_direction_mₑ": {"in the ab plane": 1.6, "along c": 1.4}, "hole_density_of_states_mass_mₑ": 7.2, "effective_density_of_valence_states_at_300_K_per_cm3": 4.8e+20, "valence_top_at": "near k = (0, 0.26, 0.05)", "distance_to_the_next_valence_band_eV": 0.04}, "ground_state": {"method": "r²SCAN", "program": "dft", "energy_above_hull_meV_per_atom": 7, "magnetic_order": "none"}, "notes_on_the_results": {"notes": ["Electrons, whose edge lies at M: 7.12 mₑ in the ab plane and 5100 along c, with a harmonic mean of 10.7. Their density-of-states mass, with all bands and valleys, is 21.9 mₑ. At the edge's own wavevector, the next band lies 0.07 eV higher. Among the states within 0.1 eV of the edge, that vertical distance falls to zero.", "The conduction band may be cerium's 4f, which r²SCAN misplaces."], "on_the_method": {"known_error": "We have no test on bands as narrow as its electrons', whose masses depend strongly on the functional, and whose real carriers often hop as small polarons."}}, "run_times": {"this_property": ["r²SCAN single point with band energies, 2 runs (9 atoms, 72 k-points): 13 s (bands at 140 k-points) and 15 s (bands at 60 k-points) on 4 vCPUs (Intel Xeon).", "r²SCAN single point with band energies, 3 runs (9 atoms, 72 k-points): from 6 s to 12 s (both of those: bands at 320 k-points) on 16 vCPUs (Intel Xeon), summing to 25 s.", "BoltzTraP2, band interpolation and Boltzmann transport (9 atoms, 10 bands, 441 irreducible k-points): 14 s on 4 vCPUs (AMD EPYC).", "Together these used 9.5 vCPU-minutes."]}}